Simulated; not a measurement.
{"formula": "ZrP2Se6", "space_group": "R3", "property": "one free layer's structure and bands, and the energy to peel it off the crystal", "method": {"name": "r²SCAN+rVV10, with HSE06 for the gap that is marked so", "program": "dft", "known_error": "In our tests its exfoliation energies lay within the wide scatter of measurements for three crystals and 35% under the one measurement for a fourth, the gaps of 11 monolayers were on average a fifth narrower than tunnelling spectra give on a substrate (which itself narrows them), and the ionisation energies of three dichalcogenides were within 0.15 eV of the usual values on a substrate, so that with the narrow gaps their affinities came out 0.4 to 0.6 eV too large, while wide-gap BN's ionisation energy was 1.5 eV too small. Those tests were all without HSE06."}, "notes": ["The layer's values leave out spin–orbit coupling.", "The shortest contact between the crystal's layers is Se–Se.", "The layer was relaxed with about 14 Å of vacuum between its images, keeping its symmetry, and wasn't tested for distortions or unstable vibrations. Its cell is converged to about 0.3% by its stress, with any steps made between relaxations in fixed cells.", "The space group and the ground state are the bulk crystal's, as are the sizes of the errors in the later notes, though their warnings about the method hold for the layer too.", "The remaining notes are on the crystal's structure and ground state.", "The gap in r²SCAN+rVV10 is typically 20 to 30% too narrow, by our tests."], "caution": "Some of these results are doubtful; see the notes after them.", "values": {"exfoliation_energy_meV_per_Å2": 15.1, "exfoliation_energy_meV_per_atom": 61, "layer_band_gap_eV": 2.02, "layer_gap_is_direct": null, "layer_least_direct_gap_eV": 2.07, "layer_least_direct_gap_at": "a point 0.9 of the way from Γ to K", "layer_band_gap_hse06_eV": 2.53, "layer_ionisation_energy_eV": 6.32, "layer_electron_affinity_eV": 4.3, "layer_magnetic_order": "none", "layer_thickness_between_outermost_nuclei_Å": 3.5, "layer_strain_when_freed_percent": 0.4, "layer_spacing_in_the_crystal_Å": 6.71, "shortest_contact_between_layers_Å": 3.83}, "structure": {"free_layer": {"layer_group_in_its_standard_setting": "p312", "cell": {"a": 6.509, "b": 6.509, "gamma": 120.0}, "columns": ["element", "x", "y", "height_Å"], "atoms": [["Zr", 0.3333, 0.6667, 0.0], ["P", 0.6667, 0.3333, -1.107], ["P", 0.6667, 0.3333, 1.107], ["Se", 0.0054, 0.6358, -1.75], ["Se", 0.3642, 0.3696, -1.75], ["Se", 0.6304, 0.9946, -1.75], ["Se", 0.0054, 0.3696, 1.75], ["Se", 0.3642, 0.9946, 1.75], ["Se", 0.6304, 0.6358, 1.75]], "relaxed_in": "r²SCAN+rVV10"}, "bulk_crystal": {"cell": {"a": 6.484, "c": 20.136}, "sites": [["Zr", "3a", 0, 0, 0], ["P", "3a", 0, 0, 0.2771], ["P", "3a", 0, 0, 0.387], ["Se", "9b", 0.0028, 0.3598, 0.752], ["Se", "9b", 0.0066, 0.6397, 0.5794]], "relaxed_in": "r²SCAN+rVV10", "starting_structure": "a calculated one from the Alexandria database"}}, "ground_state": {"method": "r²SCAN+rVV10", "program": "dft", "energy_above_hull_meV_per_atom": 0, "magnetic_order": "none"}, "notes_on_the_results": {"notes": ["The layer's gap comes out indirect, with its valence top at K and its conduction bottom at a point 0.8 of the way from Γ to K, but by under 0.1 eV, too little for the method to settle.", "In HSE06, by the DFT code, at the same positions and without spin–orbit coupling, the layer's gap is 2.53 eV, direct or nearly so. The crystal's gap in HSE06 is 2.26 eV."]}, "run_times": {"this_property": ["r²SCAN+rVV10 single point, 9 runs (9 atoms): from 9 s to 24 s (both of those: 4×4×4 k-mesh) on 4 vCPUs (AMD EPYC), summing to 2.2 min.", "r²SCAN+rVV10 relaxation in a fixed cell, 3 runs (9 atoms, 16 k-points, cell with vacuum, 5 steps): 17 to 25 s each on 4 vCPUs (AMD EPYC), summing to 62 s.", "r²SCAN+rVV10 single point with band energies (9 atoms, 16 k-points, bands at 18 k-points, cell with vacuum): 25 s on 4 vCPUs (AMD EPYC).", "r²SCAN+rVV10 single point with band energies (9 atoms, 16 k-points, bands at 25 k-points, cell with vacuum): 12 s on 16 vCPUs (AMD EPYC).", "HSE06 single point with band energies (9 atoms, 32 k-points, bands at 2 k-points, cell with vacuum): 41 s on 32 vCPUs (AMD EPYC).", "HSE06 single point with band energies (9 atoms, 50 k-points, bands at 3 k-points): 30 s on 16 vCPUs (AMD EPYC).", "Together these used 48 vCPU-minutes."]}}